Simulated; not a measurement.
{"material": "amorphous SiO₂/largely crystalline HfO₂ with an oxide layer of 50% B and 50% Dy", "family": "dipole layers between amorphous silica and largely crystalline hafnia", "design": {"dopant": "B", "codopant": "Dy", "share": 50}, "added_cations_1e14_per_cm2": {"B": 3.63, "Dy": 3.63}, "method": "Learned potentials made this structure. NEP89 quenched the two films, and PET-MAD relaxed them, and then, with every mass set to 25 u, melted the middle of the stack at 5000 K, held it at 3200 K for 4.5 ps, cooled it to 1400 K in 9 ps and then to 100 K, and relaxed it. r²SCAN in our DFT code at 500 eV (PAW, Γ point, dipole correction) then relaxed it for up to 12 steps, towards 0.12 eV/Å. Atoms tagged 0 stayed where the potentials put them, and those tagged 2 moved as one body. The undoped stacks' and crystalline oxides' values were calculated beforehand in our DFT code, with the same PAW files. A threshold shift is the vacuum step of a blank, which is the same stack with a layer of HfO₂, less this stack's. The learned potential is poor for open 4f shells, so it melted Y in place of Dy, and only the DFT relaxation tells the two apart. There Dy is trivalent, with its 4f electrons held in the core, so their levels are left out of the gap.", "check_against_measurements": "This method missed its check: for six elements, differences between mean shifts were 0.32 V off, where 0.25 was allowed and predicting no change gives 0.44. That supports a large change's direction, and not its size. The other quantities are unchecked. No measured shift was compared for B. Measured with Dy alone, in other stacks: about −0.25 V from a 1 nm cap, of which an unknown share reached the interface (Van Elshocht et al., Journal of Vacuum Science and Technology B 27, 209, 2009).", "limits": "There is no silicon channel, gate metal or fixed charge, and the layer was put at the interface by hand. The potentials have no explicit long-range electrostatics. PET-MAD's energies favour large dipoles more than r²SCAN's do, so it probably exaggerates differences between layers. The slab's free faces can set its gap. The melt's height is fixed by an assumed volume for each oxide, which the added thickness mostly repeats.", "note": "This is one small glass. Its step scatters from glass to glass by 0.6 to 1.2 V, depending on the layer, so only the mean of many is a prediction. A state's shares are as our DFT code divides it among the atoms, and another division would give other shares.", "caution": "Some of these results are doubtful; see the notes after them.", "zero_of_the_shifts": "The blank only adds HfO₂ to HfO₂, which should shift nothing, yet its vacuum step lies 0.26 ± 0.05 V from that of the stack with no layer, for an unknown cause. So the zero of these shifts is unsure by about that much, and those from the blank were mostly more negative than the measured ones.", "threshold_shift_of_all_cells_V": {"mean": -0.361, "standard_error": 0.077, "cells": 128, "mean_from_the_stack_with_no_layer": -0.097}, "r2SCAN": {"vacuum_step_hafnia_less_silica_eV": -2.05, "slab_gap_eV": 3.857, "highest_filled_state_shares": {"Si": 0.0, "O": 0.94, "Hf": 0.03, "B": 0.02, "Dy": 0.01}, "lowest_empty_state_shares": {"Si": 0.0, "O": 0.39, "Hf": 0.61, "B": 0.0, "Dy": 0.0}, "threshold_shift_V": 0.356, "largest_force_left_eV_per_angstrom": 0.117, "dopants": {"B": {"effective_coordination_number": 3.15, "oxygen_bond_angstrom": 1.389, "share_of_its_oxygens_on_Si": 0.23, "share_of_its_oxygens_on_Hf": 0.77}, "Dy": {"effective_coordination_number": 6.14, "oxygen_bond_angstrom": 2.317, "share_of_its_oxygens_on_Si": 0.36, "share_of_its_oxygens_on_Hf": 0.73}}, "Si_O_Si_bridges": 42, "oxygens_on_one_Si": 12, "O_O_bonds": 0}, "structure_from_the_learned_potentials": {"cell_angstrom": [10.5, 10.5, 29.0], "elements": "Si O O O O O Si O O O O O Si Si O Si O O O Si O O O Si O Si Si Si O O Si Si O Si Si Si O O O Si Si O Si O O Si O O O O O Si O Si O O O O Si O Si O Si O O O O O O O O O O O O O O O Hf Hf O O O O O Hf Hf Hf Hf O O O O O O O Hf O Hf Hf O Hf O Hf Hf O O O O O Hf O O O O O O Hf O O O Hf O O Hf Hf O Hf O O Hf O Hf Hf O Hf O O O O O O Hf Hf O O B Dy Dy B O Dy O O O O O O Dy B O B O O", "tags": "11011111001111111000010010000111011000100000100000101010101000101110011111122212122121211121221121222221222111211212211212111112221221221112221111111111111111111111", "positions_angstrom": [[2.343, 8.128, 10.213], [10.378, 2.203, 10.109], [5.498, 1.942, 7.833], [4.038, 4.684, 10.295], [7.261, 1.974, 13.042], [3.948, 8.128, 9.914], [2.737, 5.417, 9.585], [3.354, 3.927, 12.545], [8.62, 5.064, 6.734], [3.021, 6.167, 8.04], [2.23, 9.628, 10.926], [7.78, 4.246, 11.516], [5.273, 8.674, 10.69], [6.856, 3.439, 12.585], [5.454, 3.412, 11.724], [7.37, 7.756, 12.705], [5.922, 7.781, 11.872], [2.45, 4.68, 5.831], [6.457, 4.384, 8.062], [3.416, 8.642, 6.294], [3.221, 0.674, 7.473], [8.132, 5.863, 9.325], [1.993, 8.897, 7.09], [6.089, 3.212, 7.011], [1.79, 5.103, 16.183], [8.752, 9.887, 7.356], [2.376, 6.126, 6.525], [6.188, 8.374, 7.845], [5.011, 3.895, 6.008], [3.614, 1.41, 9.9], [0.456, 3.674, 10.561], [3.348, 0.336, 11.13], [9.232, 0.253, 6.056], [8.53, 5.51, 10.858], [2.23, 2.708, 12.823], [0.744, 7.982, 7.617], [3.233, 3.182, 7.826], [9.786, 8.64, 7.528], [1.079, 8.043, 9.197], [7.53, 5.58, 7.849], [8.826, 3.444, 6.635], [0.48, 1.343, 7.674], [0.002, 1.269, 6.114], [3.533, 9.895, 5.264], [1.605, 4.244, 9.55], [3.462, 3.5, 6.227], [7.404, 2.807, 6.163], [4.726, 8.61, 7.228], [8.807, 0.345, 8.675], [3.287, 2.171, 5.32], [7.721, 9.246, 13.147], [3.953, 1.818, 8.375], [4.61, 4.092, 15.499], [2.821, 0.724, 5.867], [7.212, 6.878, 14.1], [9.991, 2.781, 5.707], [2.839, 1.275, 12.368], [9.069, 2.975, 8.177], [7.622, 5.415, 14.795], [6.768, 6.92, 7.427], [9.789, 1.638, 8.734], [0.836, 6.633, 6.687], [5.175, 3.145, 16.646], [7.237, 9.408, 7.182], [4.784, 10.101, 11.359], [8.376, 6.86, 11.754], [1.416, 10.17, 18.675], [3.229, 7.18, 5.613], [1.272, 0.677, 5.353], [10.042, 4.967, 10.763], [6.732, 4.386, 13.904], [6.296, 8.72, 9.432], [0.907, 5.416, 19.735], [1.346, 3.613, 18.116], [8.96, 1.933, 20.004], [10.075, 5.376, 23.687], [2.018, 5.382, 23.726], [7.586, 3.634, 21.918], [2.23, 1.67, 18.262], [0.87, 0.127, 23.307], [3.902, 3.12, 17.771], [10.113, 3.626, 21.729], [2.019, 8.876, 23.726], [7.015, 9.16, 16.159], [4.82, 5.388, 23.668], [10.268, 0.275, 19.648], [3.451, 8.881, 22.191], [10.329, 3.613, 19.579], [2.982, 4.839, 14.61], [4.008, 6.486, 17.766], [4.821, 1.887, 23.669], [4.132, 8.848, 20.016], [10.112, 7.128, 21.73], [4.861, 7.133, 21.709], [0.975, 1.912, 19.898], [1.942, 6.259, 13.615], [8.703, 5.384, 22.214], [9.005, 3.84, 17.944], [8.703, 1.884, 22.214], [0.871, 7.129, 23.308], [7.588, 7.136, 21.918], [6.111, 0.136, 23.301], [4.82, 8.885, 23.665], [1.539, 9.034, 16.728], [0.872, 3.628, 23.308], [2.332, 0.128, 21.908], [4.86, 3.631, 21.713], [3.908, 9.026, 16.71], [6.438, 7.433, 18.326], [3.577, 5.307, 19.982], [6.113, 3.635, 23.301], [8.947, 7.042, 17.974], [6.755, 10.108, 18.908], [7.26, 5.386, 23.731], [3.613, 1.888, 20.065], [2.335, 3.631, 21.911], [10.076, 8.884, 23.686], [7.895, 8.877, 17.86], [8.894, 5.424, 20.033], [2.022, 1.877, 23.726], [1.885, 3.016, 14.38], [6.113, 7.136, 23.298], [6.169, 5.316, 19.75], [6.244, 3.802, 17.774], [2.244, 5.54, 18.131], [7.582, 5.444, 18.263], [6.164, 2.009, 19.697], [3.452, 1.88, 22.194], [7.263, 1.887, 23.736], [7.584, 0.137, 21.919], [4.966, 3.584, 19.575], [7.26, 8.887, 23.732], [3.451, 5.383, 22.194], [4.864, 6.972, 19.536], [2.332, 7.131, 21.906], [8.702, 8.886, 22.212], [9.3, 8.879, 19.983], [0.344, 1.6, 17.156], [9.085, 0.138, 17.956], [4.859, 0.134, 21.712], [10.08, 1.878, 23.682], [10.111, 0.124, 21.727], [10.198, 7.028, 19.553], [5.08, 0.218, 19.691], [9.098, 4.838, 15.022], [3.818, 6.818, 14.787], [2.503, 7.207, 14.393], [5.429, 7.466, 16.128], [0.024, 3.537, 16.003], [4.306, 4.042, 11.476], [4.159, 0.561, 17.965], [7.62, 1.869, 18.017], [8.912, 1.352, 15.867], [1.856, 8.232, 14.973], [10.372, 9.868, 16.171], [6.004, 1.816, 16.241], [1.224, 7.373, 18.084], [2.542, 0.402, 16.411], [7.405, 0.425, 14.508], [9.889, 0.622, 16.653], [6.987, 5.763, 16.28], [3.681, 10.325, 16.927], [2.274, 6.55, 10.675], [0.963, 3.198, 12.009]]}, "structure_after_r2SCAN": {"cell_angstrom": [10.5, 10.5, 29.0], "elements": "Si O O O O O Si O O O O O Si Si O Si O O O Si O O O Si O Si Si Si O O Si Si O Si Si Si O O O Si Si O Si O O Si O O O O O Si O Si O O O O Si O Si O Si O O O O O O O O O O O O O O O Hf Hf O O O O O Hf Hf Hf Hf O O O O O O O Hf O Hf Hf O Hf O Hf Hf O O O O O Hf O O O O O O Hf O O O Hf O O Hf Hf O Hf O O Hf O Hf Hf O Hf O O O O O O Hf Hf O O B Dy Dy B O Dy O O O O O O Dy B O B O O", "tags": "11011111001111111000010010000111011000100000100000101010101000101110011111122212122121211121221121222221222111211212211212111112221221221112221111111111111111111111", "positions_angstrom": [[2.364, 8.091, 10.192], [10.388, 2.197, 10.106], [5.498, 1.942, 7.833], [4.139, 4.707, 10.197], [7.427, 1.984, 12.787], [3.975, 8.089, 9.903], [2.776, 5.395, 9.558], [3.393, 3.875, 12.368], [8.62, 5.064, 6.734], [3.021, 6.167, 8.04], [2.258, 9.589, 10.906], [7.819, 4.248, 11.25], [5.294, 8.65, 10.666], [6.982, 3.444, 12.374], [5.52, 3.39, 11.637], [7.472, 7.791, 12.544], [5.976, 7.741, 11.813], [2.45, 4.68, 5.831], [6.457, 4.384, 8.062], [3.416, 8.642, 6.294], [3.221, 0.674, 7.473], [8.268, 5.914, 9.234], [1.993, 8.897, 7.09], [6.089, 3.212, 7.011], [1.978, 5.19, 15.911], [8.752, 9.887, 7.356], [2.376, 6.126, 6.525], [6.188, 8.374, 7.845], [5.011, 3.895, 6.008], [3.631, 1.395, 9.901], [0.508, 3.641, 10.567], [3.372, 0.292, 11.103], [9.232, 0.253, 6.056], [8.643, 5.529, 10.75], [2.303, 2.663, 12.761], [0.744, 7.982, 7.617], [3.233, 3.182, 7.826], [9.786, 8.64, 7.528], [1.09, 8.024, 9.194], [7.53, 5.58, 7.849], [8.826, 3.444, 6.635], [0.48, 1.343, 7.674], [0.002, 1.269, 6.114], [3.533, 9.895, 5.264], [1.69, 4.178, 9.586], [3.462, 3.5, 6.227], [7.404, 2.807, 6.163], [4.726, 8.61, 7.228], [8.807, 0.345, 8.675], [3.287, 2.171, 5.32], [7.825, 9.289, 12.914], [3.953, 1.818, 8.375], [4.838, 4.128, 15.189], [2.821, 0.724, 5.867], [7.339, 6.933, 13.951], [9.991, 2.781, 5.707], [2.885, 1.214, 12.359], [9.069, 2.975, 8.177], [7.837, 5.453, 14.558], [6.768, 6.92, 7.427], [9.789, 1.638, 8.734], [0.836, 6.633, 6.687], [5.417, 3.167, 16.32], [7.237, 9.408, 7.182], [4.808, 10.065, 11.346], [8.481, 6.871, 11.643], [1.665, 10.19, 18.342], [3.229, 7.18, 5.613], [1.272, 0.677, 5.353], [10.15, 4.973, 10.768], [6.961, 4.417, 13.675], [6.316, 8.729, 9.421], [1.139, 5.447, 19.414], [1.602, 3.647, 17.809], [9.205, 1.949, 19.665], [10.328, 5.4, 23.348], [2.271, 5.406, 23.387], [7.839, 3.658, 21.579], [2.474, 1.702, 17.928], [1.123, 0.151, 22.968], [4.145, 3.132, 17.436], [10.365, 3.65, 21.391], [2.272, 8.9, 23.387], [7.25, 9.2, 15.87], [5.072, 5.412, 23.329], [10.518, 0.304, 19.306], [3.703, 8.905, 21.853], [10.584, 3.631, 19.257], [3.175, 4.882, 14.362], [4.256, 6.514, 17.435], [5.074, 1.911, 23.331], [4.381, 8.874, 19.68], [10.365, 7.152, 21.391], [5.114, 7.157, 21.37], [1.224, 1.932, 19.578], [2.152, 6.283, 13.342], [8.956, 5.408, 21.875], [9.238, 3.859, 17.641], [8.955, 1.908, 21.875], [1.123, 7.153, 22.97], [7.841, 7.16, 21.58], [6.364, 0.16, 22.963], [5.073, 8.909, 23.327], [1.779, 9.076, 16.392], [1.124, 3.652, 22.97], [2.585, 0.152, 21.569], [5.113, 3.655, 21.374], [4.164, 9.07, 16.354], [6.684, 7.474, 18.035], [3.815, 5.33, 19.649], [6.365, 3.659, 22.962], [9.187, 7.061, 17.65], [7.008, 10.172, 18.573], [7.513, 5.41, 23.392], [3.856, 1.913, 19.728], [2.587, 3.655, 21.572], [10.328, 8.908, 23.347], [8.133, 8.9, 17.554], [9.138, 5.454, 19.713], [2.274, 1.901, 23.387], [2.049, 3.034, 14.313], [6.365, 7.16, 22.959], [6.4, 5.334, 19.435], [6.485, 3.796, 17.464], [2.478, 5.59, 17.83], [7.822, 5.457, 17.977], [6.403, 2.035, 19.387], [3.704, 1.904, 21.855], [7.515, 1.911, 23.397], [7.837, 0.161, 21.581], [5.203, 3.601, 19.242], [7.512, 8.911, 23.393], [3.703, 5.407, 21.855], [5.109, 6.999, 19.202], [2.584, 7.155, 21.568], [8.955, 8.91, 21.874], [9.532, 8.909, 19.646], [0.567, 1.635, 16.887], [9.335, 0.145, 17.616], [5.112, 0.158, 21.374], [10.332, 1.902, 23.344], [10.363, 0.148, 21.388], [10.439, 7.061, 19.216], [5.32, 0.247, 19.35], [9.332, 4.928, 14.742], [4.047, 6.84, 14.485], [2.737, 7.245, 14.089], [5.677, 7.495, 15.808], [0.226, 3.59, 15.75], [4.384, 4.015, 11.344], [4.402, 0.586, 17.632], [7.863, 1.88, 17.709], [9.149, 1.418, 15.58], [2.108, 8.299, 14.636], [10.633, 9.934, 15.822], [6.234, 1.833, 15.902], [1.466, 7.425, 17.781], [2.783, 0.447, 16.074], [7.606, 0.48, 14.274], [10.129, 0.664, 16.342], [7.199, 5.758, 16.042], [3.924, 10.362, 16.583], [2.299, 6.515, 10.644], [0.981, 3.124, 12.021]]}, "notes_on_the_results": {"known_limit": "Where our DFT code holds a lanthanide's 4f shell in the core, it uses pslibrary's PAW files with an added f projector. That projector was set by agreement with VASP, so a repeat in VASP isn't wholly independent. "}, "run_times": ["melt and quench of 2 cells with the learned potential PET-MAD, 64 runs (164 atoms): 2,063 to 5,415 s each on 4 vCPUs (AMD EPYC, Intel Xeon).", "r²SCAN relaxation in our DFT code, 128 runs (164 atoms): 121 to 945 s each on 16 vCPUs (AMD EPYC, Intel Xeon).", "HSE06 single point in our DFT code, 4 runs (164 atoms): 488 to 1,310 s each on 16 vCPUs (AMD EPYC, Intel Xeon)."]}